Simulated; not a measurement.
{"formula": "Ti4Au3Al2", "space_group": "C2/m", "property": "magnetic ground state among collinear orders", "method": {"name": "r²SCAN", "program": "dft", "known_error": "On metals with no moment on V to Ni or in an f shell in our tests, it told rightly whether a magnet has a net moment or is an antiferromagnet in 4 of 7, gave moments to 7 of 18 that have no magnetic order, and made weak magnets' moments several times too large. Its competing phases and elements may have used any of our builds. Put on one zero, their energies agreed within 0.13 meV per atom in nine of ten, but about one magnetic run in fifty ended in another state."}, "notes": ["The moments are spins alone, and a site's is that within a sphere whose radius is about 0.4 of its atom's shortest bond.", "A label such as Ti1 counts that element's sites, in the structure's order.", "The values with spin–orbit coupling rest on a further run, with no atom moved and the spins started along c. All the others leave it out.", "r²SCAN can give a metal moments that are too large, or that the real one lacks, and can choose the wrong order."], "caution": "Some of these results are doubtful; see the notes after them.", "values": {"magnetic_order": "antiferromagnetic", "kind_of_order_is_decided_in_this_method": true, "net_moment_μB_per_formula_unit": 0.0, "site_moments_μB": {"Ti1": [0.68, -0.68], "Ti2": [0.35, -0.35]}, "with_spin_orbit": {"sizes_of_spin_moments_μB": {"Ti": {"from": 0.35, "to": 0.67}}}, "without_it_on_the_same_k_points": {"sizes_of_spin_moments_μB": {"Ti": {"from": 0.37, "to": 0.68}}}, "list_of_orders": [{"order": "the ground state's order (spins opposed in all of the Ti2–Ti2 pairs at 2.76 Å, none of the Ti1–Ti1 pairs at 2.79 Å, none of the Ti1–Ti2 pairs at 2.82 Å, none of the Ti2–Ti2 pairs at 3.32 Å, all of the Ti1–Ti1 pairs at 4.60 Å and all at 5.31 Å)", "energy_meV_per_magnetic_atom": -4.3}, {"order": "spins opposed in half of the Ti2–Ti2 pairs at 2.76 Å, none of the Ti1–Ti1 pairs at 2.79 Å, all of the Ti1–Ti2 pairs at 2.82 Å, all of the Ti2–Ti2 pairs at 3.32 Å, half of the Ti1–Ti1 pairs at 4.60 Å and half at 5.31 Å", "energy_meV_per_magnetic_atom": -2.4}, {"order": "spins opposed in half of the Ti2–Ti2 pairs at 2.76 Å, none of the Ti1–Ti1 pairs at 2.79 Å, all of the Ti1–Ti2 pairs at 2.82 Å, none of the Ti2–Ti2 pairs at 3.32 Å, half of the Ti1–Ti1 pairs at 4.60 Å and half at 5.31 Å", "energy_meV_per_magnetic_atom": -2.3}, {"order": "parallel spins", "energy_meV_per_magnetic_atom": 0}]}, "structure": {"cell": {"a": 9.96, "b": 4.404, "c": 6.99, "beta": 103.53}, "sites": [["Ti", "4i", 0.1117, 0, 0.6682], ["Ti", "4i", 0.3339, 0, 0.9983], ["Au", "2a", 0, 0, 0], ["Au", "4i", 0.4132, 0, 0.6266], ["Al", "4i", 0.2054, 0, 0.3022]], "relaxed_in": "r²SCAN", "starting_structure": "a calculated one from the Alexandria database"}, "ground_state": {"method": "r²SCAN", "program": "dft", "energy_above_hull_meV_per_atom": 87}, "notes_on_the_results": {"notes": ["By their coarse meshes of k-points, the list's energies can be several meV off.", "Spins are opposed in all of the Ti2–Ti2 pairs at 2.77 Å and in none of the Ti1–Ti2 pairs at 2.80 Å. The spins form alternating (010) layers, 2.2 Å apart.", "This is the lowest state found from 26 collinear starts. The list's distances and energies, per Ti, are from rougher runs with fewer k-points, on the structure relaxed from parallel spins. With the two compared states relaxed and with the full k-points, this state lies 6.7 meV per Ti below parallel spins. The list leaves out further states, from +2.9 up."]}}